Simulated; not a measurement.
{"formula": "Ca3InSn3", "space_group": "C2/m", "property": "orbital make-up of the electronic states", "method": {"name": "r²SCAN, with Löwdin's projections of the states", "program": "our DFT code", "known_error": "In our tests on 61 crystals, our DFT code and VASP agreed within 0.05 eV on a centre and 1 point on a share nine times in ten, but another choice of orbitals often changes a share by 10 to 60% of itself, and typically moves a centre by 0.1 eV, or by 0.3 for an early metal's d and 0.7 for a metal's p."}, "notes": ["Our DFT code projects the states on free atoms' orbitals, made orthogonal by Löwdin's method, and our own script averages over energy, so counts and shares are approximate.", "A shell's centre is the mean energy of the middle 80% of its filled states, over all its element's atoms, and its marks are the means around their 10% and 90% points. Its count includes its share of the bonds, so a formally empty shell has one too.", "Energies are from the Fermi level, and states are counted down to −17 eV. A shell may have gaps between its marks, so its centre is a mean and needn't be a level. Weight in a distant band can pull a mark far out, and the centre too.", "Densities of states are of both spins, and are converged to about 5%, except beside narrow peaks and in dips. Those at the Fermi level are averaged over about 0.1 eV, so beside a steep edge they take in its tail.", "The rest of the states lies in shells that aren't named, such as most elements' outer s, or in no orbital, as between the atoms. Most metals' empty p shells aren't projected on, so their neighbours' counts and shares take in part of that weight.", "The empty d shell of Ca is projected on for the shares, and not for the counts.", "The d shell of Ca is wide enough to take in part of the neighbours' states, so its weight at the Fermi level can be too high.", "These states are calculated without spin–orbit coupling, which would split In 5p and Sn 5p."], "values": {"filled_shells": {"In 5s": {"electrons_per_atom": 1.3, "centre_eV": -5.96, "lower_mark_eV": -9.2, "upper_mark_eV": -1.9}, "In 5p": {"electrons_per_atom": 2.3, "centre_eV": -3.29, "lower_mark_eV": -8.1, "upper_mark_eV": -0.8}, "Sn 5s": {"electrons_per_atom": 1.6, "centre_eV": -7.39, "lower_mark_eV": -9.3, "upper_mark_eV": -3.4}, "Sn 5p": {"electrons_per_atom": 3.4, "centre_eV": -2.34, "lower_mark_eV": -5.5, "upper_mark_eV": -0.8}}, "states_at_the_fermi_level_per_eV_per_atom": 0.4, "mean_states_per_eV_per_atom_in_ranges_from_the_fermi_level": {"−1.5 to 0 eV": 0.41, "−0.3 to 0 eV": 0.32, "0 to 0.3 eV": 0.42, "0 to 1.5 eV": 0.5}, "shares_at_the_fermi_level_percent": {"Ca 3d": 37, "Sn 5p": 35, "In 5p": 10, "In 5s": 4, "Sn 5s": 4, "the rest": 9}, "states_at_the_fermi_level_per_eV_per_atom_of_its_element": {"Ca 3d": 0.35, "In 5s": 0.12, "In 5p": 0.28, "Sn 5s": 0.036, "Sn 5p": 0.32}}, "structure": {"cell": {"a": 11.823, "b": 4.812, "c": 15.144, "beta": 107.26}, "sites": [["Ca", "4i", 0.0105, 0, 0.3751], ["Ca", "4i", 0.1062, 0, 0.9248], ["Ca", "4i", 0.221, 0, 0.2232], ["In", "4i", 0.2877, 0, 0.6139], ["Sn", "4i", 0.3637, 0, 0.4459], ["Sn", "4i", 0.3881, 0, 0.9249], ["Sn", "4i", 0.4991, 0, 0.2238]], "relaxed_in": "r²SCAN", "starting_structure": "a calculated one from the Alexandria database"}, "ground_state": {"method": "r²SCAN", "program": "our DFT code", "energy_above_hull_meV_per_atom": 37, "magnetic_order": "none"}, "notes_on_the_results": {"notes": ["Within 1.5 eV of the Fermi level the density of states, per eV and atom and averaged over about 0.1 eV, is highest (0.62) at the upper end of that range. Within 1.5 eV of the Fermi level it is lowest (0.25) at −0.30 eV."]}, "run_times": {"this_property": ["Our DFT code, r²SCAN single point with density of states, 2 runs (14 atoms, 8×8×8 k-mesh, 15×15×15 k-mesh for the density of states): 4.2 to 4.3 min each on 16 vCPUs (AMD EPYC).", "Of these, the runs added for the analysis of the shells (methods run: r²SCAN) used 69 vCPU-minutes.", "Of these, the runs added for the analysis of the Fermi level (methods run: r²SCAN) used 68 vCPU-minutes.", "A calculation may also rest on runs that weren't added for it."]}}